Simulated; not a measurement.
{"formula": "C24H38N6O4P2PdS4", "space_group": "P-1", "property": "effective masses", "method": {"name": "r²SCAN+rVV10 without spin–orbit coupling or phonons, as the bare bands' conductivity masses, averaged over each edge's carriers at 300 K", "program": "The DFT code and BoltzTraP2 26.3.1"}, "notes": ["A carrier's mass is the harmonic mean over directions.", "The distance to the next band is the least at one k-point, among the states within 0.1 eV of the edge.", "A density-of-states mass gives the effective density of states at 300 K, and can lie under the conductivity mass where a band isn't parabolic.", "Values are capped at 50 mₑ. A heavier mass is only rough, and the interpolation's noise can make it far too light.", "Coordinates of k are in the reciprocal axes of the conventional cell.", "The remaining notes are on the crystal's structure and ground state.", "In a crystal of molecules, the gap in r²SCAN+rVV10 was typically 35 to 45% narrower than by G₀W₀ in our tests."], "caution": "Some of these results are doubtful; see the notes after them.", "structure": {"cell": {"a": 8.084, "b": 10.255, "c": 10.874, "alpha": 109.97, "beta": 93.15, "gamma": 106.82}, "sites": [["N", "2i", 0.1458, 0.3583, 0.4246], ["N", "2i", 0.2034, 0.5413, 0.6289], ["N", "2i", 0.2288, 0.151, 0.3447], ["H", "2i", 0.0585, 0.6631, 0.3317], ["H", "2i", 0.1005, 0.5365, 0.1904], ["H", "2i", 0.0548, 0.4047, 0.4083], ["H", "2i", 0.132, 0.7204, 0.0781], ["H", "2i", 0.18, 0.3015, 0.9578], ["H", "2i", 0.1681, 0.8385, 0.5862], ["H", "2i", 0.1617, 0.4688, 0.9549], ["H", "2i", 0.2663, 0.7081, 0.2821], ["H", "2i", 0.2112, 0.3463, 0.8144], ["H", "2i", 0.224, 0.0813, 0.7849], ["H", "2i", 0.2595, 0.7115, 0.8094], ["H", "2i", 0.3235, 0.9274, 0.5072], ["H", "2i", 0.3455, 0.7752, 0.5418], ["H", "2i", 0.3755, 0.5257, 0.2624], ["H", "2i", 0.4062, 0.9224, 0.7831], ["H", "2i", 0.3684, 0.1693, 0.6991], ["H", "2i", 0.4352, 0.312, 0.518], ["H", "2i", 0.4432, 0.1883, 0.8635], ["H", "2i", 0.4631, 0.3182, 0.1139], ["Pd", "1a", 0, 0, 0], ["C", "2i", 0.0575, 0.7205, 0.1594], ["C", "2i", 0.126, 0.6534, 0.2464], ["C", "2i", 0.1454, 0.2345, 0.3228], ["C", "2i", 0.1361, 0.3528, 0.8953], ["C", "2i", 0.2529, 0.4323, 0.5489], ["C", "2i", 0.3067, 0.8732, 0.5784], ["C", "2i", 0.3048, 0.6255, 0.7471], ["C", "2i", 0.3595, 0.1128, 0.7688], ["C", "2i", 0.4024, 0.4022, 0.5853], ["C", "2i", 0.4123, 0.9776, 0.7126], ["C", "2i", 0.4578, 0.6073, 0.7908], ["C", "2i", 0.4942, 0.5074, 0.2923], ["P", "2i", 0.2471, 1.0033, 0.2406], ["O", "2i", 0.0823, 0.8751, 0.2401], ["O", "2i", 0.4035, 0.9723, 0.3041], ["S", "2i", 0.0225, 0.2124, 0.1763], ["S", "2i", 0.2826, 0.997, 0.0577]], "relaxed_in": "r²SCAN+rVV10", "starting_structure": "a measured one from the Crystallography Open Database"}, "values": {"electron_mass_mₑ": 8.0, "electron_masses_by_direction_mₑ": {"along a": 2.9, "at 19° from [011]": 41, "at 17° from [01−1]": "over 50"}, "electron_density_of_states_mass_mₑ": 7.6, "effective_density_of_conduction_states_at_300_K_per_cm3": 5.2e+20, "conduction_bottom_at": "zone-boundary point k = (0, 0, 0.5)", "distance_to_the_next_conduction_band_eV": 0.68, "hole_mass_mₑ": "over 50", "hole_masses_by_direction_mₑ": {"at 19° from [011]": 21, "at 2° from a": "over 50", "at 10° from [01−1]": "over 50"}, "hole_density_of_states_mass_mₑ": 14, "effective_density_of_valence_states_at_300_K_per_cm3": 1.3e+21, "valence_top_at": "zone-boundary point k = (0.5, 0, −0.5)", "distance_to_the_next_valence_band_eV": 0.18}, "ground_state": {"method": "r²SCAN+rVV10", "program": "dft", "energy_above_hull_meV_per_atom": 162, "magnetic_order": "none"}, "notes_on_the_results": {"notes": ["Electrons, whose edge lies at the zone-boundary point k = (0, 0, 0.5): 2.90 mₑ along a, 40.6 at 19° from [011] and 230 at 17° from [01−1], with a harmonic mean of 8.03. Their density-of-states mass, with all bands and valleys, is 7.57 mₑ. At the edge's own wavevector, the next band lies 0.81 eV higher. Among the states within 0.1 eV of the edge, that vertical distance falls to about 0.68 eV.", "Holes, whose edge lies at the zone-boundary point k = (0.5, 0, −0.5): 21.0 mₑ at 19° from [011], 160 at 2° from a and 410 at 10° from [01−1], with a harmonic mean of 53. Their density-of-states mass, with all bands and valleys, is 13.5 mₑ. At the edge's own wavevector, the next band lies 0.36 eV lower. Among the states within 0.1 eV of the edge, that vertical distance falls to about 0.18 eV.", "HSE06 puts the valence top at zone-boundary point k = (0, 0, 0.5), so the holes' masses may differ from these.", "The remaining notes are on the crystal's structure and ground state.", "Its cell's c ends 7% shorter than in the measured structure from which it began. The calculation leaves out thermal and zero-point expansion."], "on_the_method": {"known_error": "We have no test on crystals of molecules or on bands as narrow as its electrons' and holes', whose masses depend strongly on the functional, and whose real carriers often hop as small polarons."}}, "run_times": {"this_property": ["r²SCAN+rVV10 single point with band energies, 4 runs (79 atoms, 12 k-points): from 29 s (bands at 42 k-points) to 2.6 min (bands at 320 k-points) on 16 vCPUs (Intel Xeon), summing to 7.5 min.", "BoltzTraP2, band interpolation and Boltzmann transport (79 atoms, 3 bands, 227 irreducible k-points): 3 s on 4 vCPUs (AMD EPYC).", "Together these used 2.0 vCPU-hours."]}}